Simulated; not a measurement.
{"material": "amorphous SiO₂/largely crystalline HfO₂ with an oxide layer of 75% Pa and 25% Eu", "family": "dipole layers between amorphous silica and largely crystalline hafnia", "design": {"dopant": "Pa", "codopant": "Eu", "share": 25}, "added_cations_1e14_per_cm2": {"Eu": 1.81, "Pa": 5.44}, "method": "Learned potentials made this structure. NEP89 quenched the two films, and PET-MAD relaxed them, and then, with every mass set to 25 u, melted the middle of the stack at 5000 K, held it at 3200 K for 4.5 ps, cooled it to 1400 K in 9 ps and then to 100 K, and relaxed it. r²SCAN in VASP at 420 eV (PAW, Γ point, dipole correction) then relaxed it for up to 12 steps, towards 0.12 eV/Å. Atoms tagged 0 stayed where the potentials put them, and those tagged 2 moved as one body. A threshold shift is the vacuum step of a blank, which is the same stack with a layer of HfO₂, less this stack's. The learned potential is poor for open 4f shells, so it melted Y in place of Eu, and only the DFT relaxation tells the two apart. There Eu is trivalent, with its 4f electrons held in the core, so their levels are left out of the gap. Our DFT code has no PAW file of Eu, Gd or Yb with 4f in the core, so VASP calculated these cells. The undoped ones are our DFT code's.", "check_against_measurements": "This method missed its check: for six elements, differences between mean shifts were 0.32 V off, where 0.25 was allowed and predicting no change gives 0.44. That supports a large change's direction, and not its size. The other quantities are unchecked. No measured shift was compared for Eu. No measured shift was compared for Pa.", "limits": "There is no silicon channel, gate metal or fixed charge, and the layer was put at the interface by hand. The potentials have no explicit long-range electrostatics. PET-MAD's energies favour large dipoles more than r²SCAN's do, so it probably exaggerates differences between layers. The slab's free faces can set its gap. The melt's height is fixed by an assumed volume for each oxide, which the added thickness mostly repeats.", "note": "This is one small glass. Its step scatters from glass to glass by 0.6 to 1.2 V, depending on the layer, so only the mean of many is a prediction. A state's shares are of its weight inside VASP's PAW spheres, and another division would give other shares.", "zero_of_the_shifts": "The blank only adds HfO₂ to HfO₂, which should shift nothing, yet its vacuum step lies 0.26 ± 0.05 V from that of the stack with no layer, for an unknown cause. So the zero of these shifts is unsure by about that much, and those from the blank were mostly more negative than the measured ones.", "threshold_shift_of_all_cells_V": {"mean": -0.34, "standard_error": 0.055, "cells": 128, "mean_from_the_stack_with_no_layer": -0.075}, "r2SCAN": {"vacuum_step_hafnia_less_silica_eV": -0.905, "slab_gap_eV": 2.703, "highest_filled_state_shares": {"Si": 0.0, "O": 0.86, "Hf": 0.04, "Pa": 0.07, "Eu": 0.02}, "lowest_empty_state_shares": {"Si": 0.0, "O": 0.02, "Hf": 0.0, "Pa": 0.98, "Eu": 0.0}, "threshold_shift_V": -0.928, "largest_force_left_eV_per_angstrom": 0.217, "dopants": {"Eu": {"effective_coordination_number": 5.65, "oxygen_bond_angstrom": 2.373, "share_of_its_oxygens_on_Si": 0.38, "share_of_its_oxygens_on_Hf": 0.38}, "Pa": {"effective_coordination_number": 5.37, "oxygen_bond_angstrom": 2.179, "share_of_its_oxygens_on_Si": 0.33, "share_of_its_oxygens_on_Hf": 0.47}}, "Si_O_Si_bridges": 41, "oxygens_on_one_Si": 14, "O_O_bonds": 0}, "structure_from_the_learned_potentials": {"cell_angstrom": [10.5, 10.5, 30.0], "elements": "Si O O O O Si O Si O O O O O O O O Si O O O O Si Si O Si Si Si Si O O O O O O O O O Si O O O Si Si O O O Si O Si Si Si Si O O Si O O O O O O O Si Si O O Si Si O Si O O Hf O O O Hf O O Hf O Hf Hf Hf O O O Hf Hf Hf O O O O O O O O O O O Hf O Hf Hf O O O Hf Hf O Hf O Hf O O O O O Hf Hf O O O O O Hf O O O O Hf Hf O Hf O O O O O O O Hf Hf Pa O O Pa O O O O O O O Pa O O Eu O O Eu O Pa O Pa O Pa O O", "tags": "11111001100110100000000001110111011111111100100110011011011010110000000121211111112121121212121212212222112111111121222221222111221221112222122211111111111111111111111111", "positions_angstrom": [[9.684, 9.078, 11.687], [4.113, 0.083, 10.499], [5.843, 2.548, 12.543], [0.294, 7.915, 11.564], [3.133, 8.42, 11.668], [8.188, 0.898, 6.959], [1.486, 5.811, 5.31], [2.054, 9.215, 15.296], [9.151, 6.089, 10.699], [5.612, 6.841, 7.306], [10.018, 4.666, 8.569], [3.423, 2.85, 11.302], [7.416, 9.865, 17.059], [2.063, 1.444, 7.93], [8.87, 9.163, 10.327], [3.98, 1.221, 5.981], [5.26, 0.381, 6.552], [0.76, 6.857, 7.625], [5.217, 0.581, 8.152], [10.128, 4.132, 6.063], [8.543, 2.496, 7.285], [6.962, 6.324, 8.105], [1.515, 7.2, 6.219], [6.756, 0.891, 6.147], [4.861, 9.972, 9.26], [0.167, 6.3, 11.268], [10.097, 1.528, 11.423], [7.436, 3.024, 12.498], [9.312, 0.175, 5.984], [8.624, 2.026, 11.922], [4.619, 4.963, 12.613], [0.813, 2.43, 12.072], [3.102, 7.544, 6.433], [10.292, 0.032, 12.017], [2.609, 6.07, 14.218], [5.307, 6.525, 14.998], [6.268, 9.398, 9.861], [4.59, 4.279, 17.31], [1.684, 10.187, 9.982], [10.386, 1.504, 9.77], [6.683, 5.69, 9.566], [2.378, 2.061, 12.29], [1.259, 4.335, 6.023], [4.125, 8.691, 8.567], [1.194, 5.833, 10.043], [7.865, 5.227, 7.239], [2.407, 1.551, 6.299], [7.036, 6.709, 12.04], [7.608, 5.687, 10.91], [0.943, 5.465, 8.446], [9.067, 4.085, 7.318], [7.724, 9.161, 9.227], [7.472, 4.186, 11.402], [0.387, 9.993, 7.849], [7.373, 7.829, 13.202], [5.504, 3.858, 16.02], [1.448, 0.438, 5.604], [1.756, 0.296, 15.059], [2.498, 0.461, 12.366], [7.754, 7.709, 8.538], [7.689, 3.598, 13.991], [8.077, 10.421, 8.304], [4.436, 3.394, 12.5], [2.794, 9.911, 11.157], [0.643, 8.482, 5.666], [5.111, 9.277, 6.227], [0.287, 9.986, 6.226], [4.492, 8.036, 7.111], [2.027, 2.975, 5.566], [0.948, 0.635, 8.85], [1.867, 4.512, 7.526], [5.936, 8.523, 13.336], [8.396, 9.701, 23.152], [3.345, 0.889, 18.951], [4.515, 9.694, 24.638], [5.928, 8.094, 18.774], [9.792, 0.789, 20.641], [5.91, 2.704, 20.788], [7.729, 2.804, 17.2], [9.783, 4.554, 20.483], [2.701, 9.036, 16.81], [4.618, 8.001, 20.532], [0.561, 0.94, 24.249], [2.047, 6.276, 18.752], [7.28, 0.952, 22.869], [8.638, 6.23, 20.998], [6.866, 6.208, 17.188], [5.812, 0.947, 24.262], [2.611, 2.002, 15.653], [3.153, 6.185, 23.158], [3.417, 9.676, 21.013], [1.706, 9.687, 24.676], [8.516, 1.008, 19.11], [4.515, 6.189, 24.64], [3.453, 6.278, 21.093], [1.707, 6.185, 24.676], [7.393, 0.398, 14.696], [6.96, 6.201, 24.69], [1.71, 2.686, 24.676], [8.533, 7.98, 19.055], [4.565, 4.445, 22.674], [0.563, 7.938, 24.253], [4.561, 0.942, 22.677], [0.562, 4.438, 24.252], [2.244, 2.67, 19.025], [10.492, 10.012, 17.558], [4.518, 2.697, 24.631], [5.904, 9.762, 20.639], [7.3, 9.745, 19.135], [10.013, 7.874, 20.476], [8.232, 4.554, 19.151], [4.686, 0.915, 20.498], [2.893, 4.539, 19.414], [7.288, 6.399, 19.156], [9.808, 0.952, 22.665], [3.366, 2.637, 20.959], [9.812, 7.946, 22.669], [4.565, 7.937, 22.68], [9.765, 9.701, 24.623], [5.812, 4.447, 24.264], [8.398, 6.201, 23.158], [1.144, 3.538, 15.341], [7.283, 7.949, 22.872], [6.961, 2.698, 24.684], [6.958, 9.698, 24.681], [8.561, 9.622, 20.991], [4.561, 4.485, 20.589], [5.5, 4.038, 18.67], [2.034, 0.937, 22.861], [9.766, 6.195, 24.631], [8.796, 2.721, 20.976], [8.396, 2.702, 23.153], [3.151, 9.688, 23.159], [3.35, 7.843, 18.931], [7.248, 2.677, 19.291], [0.644, 6.041, 20.377], [9.81, 4.449, 22.668], [2.039, 7.936, 22.868], [7.283, 4.454, 22.874], [2.035, 4.437, 22.863], [6.021, 1.042, 18.714], [9.768, 2.697, 24.625], [5.814, 7.945, 24.267], [3.151, 2.689, 23.154], [6.443, 1.232, 16.154], [0.552, 9.62, 20.615], [3.371, 3.202, 17.239], [10.025, 2.955, 16.835], [7.963, 7.091, 14.535], [9.326, 4.929, 15.877], [1.391, 1.755, 17.318], [8.627, 8.819, 12.892], [1.282, 5.969, 16.912], [3.361, 8.656, 14.492], [0.748, 7.878, 18.816], [0.733, 5.797, 14.91], [0.334, 3.807, 18.797], [3.97, 5.779, 17.378], [4.697, 7.713, 16.899], [4.422, 1.061, 15.836], [5.864, 6.139, 20.507], [9.286, 9.778, 15.71], [3.231, 2.694, 13.624], [7.146, 5.226, 15.377], [0.668, 8.355, 15.09], [1.68, 9.834, 18.66], [9.564, 1.451, 15.671], [4.206, 7.174, 13.219], [0.93, 1.525, 19.956], [0.308, 5.608, 12.734]]}, "structure_after_r2SCAN": {"cell_angstrom": [10.5, 10.5, 30.0], "elements": "Si O O O O Si O Si O O O O O O O O Si O O O O Si Si O Si Si Si Si O O O O O O O O O Si O O O Si Si O O O Si O Si Si Si Si O O Si O O O O O O O Si Si O O Si Si O Si O O Hf O O O Hf O O Hf O Hf Hf Hf O O O Hf Hf Hf O O O O O O O O O O O Hf O Hf Hf O O O Hf Hf O Hf O Hf O O O O O Hf Hf O O O O O Hf O O O O Hf Hf O Hf O O O O O O O Hf Hf Pa O O Pa O O O O O O O Pa O O Eu O O Eu O Pa O Pa O Pa O O", "tags": "11111001100110100000000001110111011111111100100110011011011010110000000121211111112121121212121212212222112111111121222221222111221221112222122211111111111111111111111111", "positions_angstrom": [[9.728, 9.084, 11.632], [4.123, 0.12, 10.485], [5.725, 2.54, 12.174], [0.347, 7.944, 11.438], [3.059, 8.505, 11.652], [8.188, 0.898, 6.959], [1.486, 5.811, 5.31], [2.068, 9.296, 15.103], [9.154, 6.162, 10.588], [5.612, 6.841, 7.306], [10.018, 4.666, 8.569], [3.274, 2.95, 11.06], [7.182, 9.966, 16.766], [2.063, 1.444, 7.93], [8.853, 9.19, 10.319], [3.98, 1.221, 5.981], [5.26, 0.381, 6.552], [0.76, 6.857, 7.625], [5.217, 0.581, 8.152], [10.128, 4.132, 6.063], [8.543, 2.496, 7.285], [6.962, 6.324, 8.105], [1.515, 7.2, 6.219], [6.756, 0.891, 6.147], [4.861, 9.972, 9.26], [0.16, 6.336, 11.186], [10.025, 1.506, 11.355], [7.341, 2.889, 12.361], [9.312, 0.175, 5.984], [8.505, 1.866, 11.806], [4.641, 5.006, 12.337], [0.686, 2.499, 11.975], [3.102, 7.544, 6.433], [10.322, 0.037, 11.978], [2.617, 6.114, 13.998], [5.319, 6.6, 14.712], [6.26, 9.377, 9.849], [4.452, 4.409, 17.03], [1.684, 10.198, 9.954], [10.346, 1.49, 9.717], [6.698, 5.725, 9.615], [2.268, 2.192, 12.116], [1.259, 4.335, 6.023], [4.125, 8.691, 8.567], [1.226, 5.822, 10.027], [7.865, 5.227, 7.239], [2.407, 1.551, 6.299], [7.247, 6.483, 12.287], [7.669, 5.655, 10.937], [0.943, 5.465, 8.446], [9.067, 4.085, 7.318], [7.72, 9.162, 9.216], [7.64, 4.136, 11.394], [0.387, 9.993, 7.849], [7.385, 7.882, 13.184], [5.387, 4.081, 15.732], [1.448, 0.438, 5.604], [1.787, 0.36, 14.791], [2.466, 0.609, 12.261], [7.754, 7.709, 8.538], [7.431, 3.262, 13.947], [8.077, 10.421, 8.304], [4.362, 3.451, 12.213], [2.78, 9.997, 11.13], [0.643, 8.482, 5.666], [5.111, 9.277, 6.227], [0.287, 9.986, 6.226], [4.492, 8.036, 7.111], [2.027, 2.975, 5.566], [0.948, 0.635, 8.85], [1.867, 4.512, 7.526], [5.924, 8.501, 12.926], [8.174, 9.789, 22.784], [3.235, 1.03, 18.602], [4.294, 9.782, 24.27], [5.836, 8.177, 18.515], [9.621, 0.861, 20.279], [5.734, 2.825, 20.497], [7.597, 2.977, 16.883], [9.566, 4.611, 20.148], [2.651, 9.241, 16.632], [4.487, 8.1, 20.214], [0.34, 1.027, 23.881], [1.997, 6.388, 18.623], [7.059, 1.04, 22.5], [8.435, 6.339, 20.658], [6.785, 6.181, 16.949], [5.591, 1.035, 23.894], [2.613, 2.079, 15.387], [2.932, 6.273, 22.79], [3.187, 9.775, 20.624], [1.485, 9.775, 24.308], [8.391, 1.119, 18.723], [4.294, 6.276, 24.271], [3.202, 6.387, 20.679], [1.486, 6.272, 24.308], [7.229, 0.154, 14.246], [6.739, 6.288, 24.322], [1.489, 2.774, 24.307], [8.405, 8.076, 18.701], [4.344, 4.532, 22.306], [0.342, 8.025, 23.885], [4.34, 1.03, 22.309], [0.341, 4.525, 23.884], [2.072, 2.728, 18.693], [10.468, 10.023, 17.342], [4.297, 2.784, 24.263], [5.694, 9.84, 20.344], [7.109, 9.878, 18.834], [9.838, 7.934, 20.144], [8.022, 4.643, 18.876], [4.532, 1.034, 20.166], [2.716, 4.568, 19.106], [7.138, 6.51, 18.904], [9.587, 1.039, 22.297], [3.172, 2.709, 20.627], [9.591, 8.034, 22.301], [4.344, 8.025, 22.312], [9.544, 9.789, 24.255], [5.591, 4.535, 23.896], [8.177, 6.288, 22.79], [1.002, 3.587, 15.068], [7.062, 8.037, 22.504], [6.74, 2.786, 24.316], [6.737, 9.786, 24.313], [8.335, 9.759, 20.626], [4.394, 4.544, 20.254], [5.33, 4.082, 18.384], [1.813, 1.025, 22.493], [9.545, 6.283, 24.263], [8.603, 2.775, 20.629], [8.175, 2.789, 22.785], [2.93, 9.776, 22.791], [3.25, 8.001, 18.637], [7.065, 2.762, 18.977], [0.426, 6.058, 20.063], [9.589, 4.537, 22.3], [1.818, 8.024, 22.5], [7.062, 4.542, 22.505], [1.814, 4.524, 22.494], [5.897, 1.12, 18.521], [9.547, 2.785, 24.257], [5.593, 8.032, 23.898], [2.93, 2.777, 22.786], [6.599, 1.36, 15.597], [0.322, 9.673, 20.365], [3.231, 3.335, 16.925], [9.883, 2.941, 16.54], [7.858, 7.396, 14.676], [9.232, 4.953, 15.56], [1.245, 1.863, 16.958], [8.72, 8.742, 12.846], [1.205, 5.966, 16.767], [3.43, 8.646, 14.426], [0.69, 7.933, 18.627], [0.739, 5.835, 14.776], [0.092, 3.725, 18.531], [3.882, 5.924, 17.168], [4.62, 7.911, 16.577], [4.49, 1.333, 15.455], [5.651, 6.219, 20.191], [9.162, 9.577, 15.572], [3.165, 2.855, 13.399], [7.086, 5.285, 15.151], [0.739, 8.348, 14.87], [1.631, 9.892, 18.536], [9.139, 1.356, 15.548], [4.177, 7.187, 13.013], [0.825, 1.448, 19.569], [0.236, 5.639, 12.643]]}, "run_times": ["melt and quench of 2 cells with the learned potential PET-MAD, 64 runs (170 atoms): 2,748 to 5,863 s each on 4 vCPUs (AMD EPYC, Intel Xeon).", "r²SCAN relaxation in VASP, 128 runs (170 atoms): 1,240 to 6,112 s each on 16 vCPUs (AMD EPYC, Intel Xeon).", "HSE06 single point in VASP, 4 runs (170 atoms): 1,778 to 3,280 s each on 16 vCPUs (AMD EPYC)."]}